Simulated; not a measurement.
{"formula": "TeSO4", "space_group": "Ima2", "property": "point defect", "of": {"defect": "O vacancy", "site": ["O", "8c", 0.072, 0.636, 0.5011]}, "method": {"name": "DD-RSH-CAM supercell at one k-point, with the atoms held where r²SCAN left them after a search in PBEsol, and corrected for its size", "program": "VASP 6.6.1, with our DFT code for the band gap and the permittivities, and pydefect 0.10.1 for the correction", "known_error": "Seven anion vacancies' levels were 0.2 eV from measured ones on average."}, "notes": ["The remaining notes are on the crystal's structure and ground state.", "The gap in r²SCAN is typically 20 to 30% too narrow, by our tests.", "With spin–orbit coupling a gap in r²SCAN is usually too narrow, so it needn't be nearer the real one than the gap without."], "caution": "Some of these results are doubtful; see the notes after them.", "structure": {"cell": {"a": 6.582, "b": 12.259, "c": 4.478}, "sites": [["Te", "4b", 0.25, 0.1373, 0], ["S", "4b", 0.25, 0.6253, 0.2722], ["O", "4b", 0.25, 0.2012, 0.6138], ["O", "4b", 0.25, 0.5056, 0.1798], ["O", "8c", 0.072, 0.636, 0.5011]], "relaxed_in": "r²SCAN", "starting_structure": "a guess, made by putting other elements into another crystal's structure, and relaxing or resizing it with learned potentials"}, "values": {"host_band_gap_eV": 5.55, "stable_charges": [2, 1, 0, -1, -2], "transition_levels": [{"charges": "+2/+1", "above_valence_band_eV": 2.34, "below_conduction_band_eV": 3.21}, {"charges": "+1/0", "above_valence_band_eV": 2.77, "below_conduction_band_eV": 2.79}, {"charges": "0/-1", "above_valence_band_eV": 3.45, "below_conduction_band_eV": 2.1}, {"charges": "-1/-2", "above_valence_band_eV": 3.47, "below_conduction_band_eV": 2.09}]}, "ground_state": {"method": "r²SCAN", "program": "our DFT code", "energy_above_hull_meV_per_atom": 92, "magnetic_order": "none"}, "notes_on_the_results": {"notes": ["By its imaginary polar vibration the perfect crystal would distort at 0 K, and these numbers are for the undistorted form.", "Charges from +2 to −2 were calculated, in a supercell of 60 atoms whose images lie 9.7 Å apart. There, at one mean-value k-point, away from Γ, VASP relaxed eleven defect structures with PBEsol, and then, with r²SCAN, the best at each charge that the defect held. A relaxation stops, often at its first step in the second functional, once it is predicted to gain under 4 meV more in the first or 8 meV in the second, and that gain is counted. One that runs out of steps may have up to 50 meV left. The size correction (after Kumagai and Oba) uses a static permittivity taken as 7 to over 200 by axis. In our DFT code's perturbation theory with r²SCAN a polar vibration is imaginary, at 48i cm⁻¹, so the crystal has no static permittivity of its own, and that vibration is taken as real and very soft. Of three sites it is on the one that is lowest at a charge of +2, by 0.03 and 0.11 eV in PBEsol. Its other charges were started only there, and on another site its levels may differ.", "VASP then ran DD-RSH-CAM on five of the defect's structures and on the perfect cell, with the atoms held. Those are the states that were stable in r²SCAN or might become so, and the hybrid hasn't tested any other charge. The valence-band top is the perfect cell's highest level, moved by r²SCAN's step from its k-point to the true top, and the gap of 5.6 eV is DD-RSH-CAM's by our DFT code. These values leave out spin–orbit coupling, which narrows the ground state's gap by 0.20 eV. DD-RSH-CAM's share of exact exchange falls from 100% at short range to 25% at long range, which is the inverse of the crystal's electronic permittivity, and is half way between at 0.4 Å.", "As the Fermi level rises through the gap, the defect's charge goes from +2 to +1, then 0, then −1, then −2. (+2/+1) lies 2.34 eV above the valence-band top and 3.21 eV below the conduction-band bottom. (+1/0) lies 2.77 eV above the valence-band top and 2.79 eV below the conduction-band bottom. (0/−1) lies 3.45 eV above the valence-band top and 2.10 eV below the conduction-band bottom. (−1/−2) lies 3.47 eV above the valence-band top and 2.09 eV below the conduction-band bottom.", "Counting from the valence-band top, the study from r²SCAN's energies, in HSE06's gap of 4.4 eV, has (+2/+1) at 1.62 eV; (+1/0) at 1.91 eV; (0/−1) at 2.74 eV; (−1/−2) at 2.84 eV. That puts (+2/+1) 2.73 eV, (+1/0) 2.45 eV, (0/−1) 1.62 eV and (−1/−2) 1.52 eV below HSE06's conduction-band bottom.", "At a charge of +2, its nearest S (at first 1.56 Å away) moves about 0.5 Å outwards. At a charge of +1, with one unpaired electron and 74% of the atoms' spin on one S and one O, its nearest S (at first 1.56 Å away) moves about 0.05 Å outwards. At a charge of 0, its nearest S (at first 1.56 Å away) moves about 0.15 Å inwards. At a charge of −1, with one unpaired electron and 75% of the atoms' spin on one S and one Te, its nearest S (at first 1.56 Å away) moves about 0.25 Å outwards. At a charge of −2, its nearest S (at first 1.56 Å away) moves about 0.65 Å outwards.", "At a charge of +2, DD-RSH-CAM leaves a force of 1.4 eV/Å, net of any in the perfect cell, on an atom, so that state might gain up to some tenths of an eV by relaxing.", "The charge −1 is stable by only 0.01 eV, which is within this method's error, so it may not be stable at all. In our tests on nine oxides of Zn, Cd or main-group metals, DD-RSH-CAM's gap was always wider than the measured one, by 0.7 eV on average. So this gap may be too wide, and levels may lie nearer one edge or both than is given."]}, "run_times": {"this_property": ["Our DFT code, r²SCAN DFPT permittivity and Born charges with their ground state (12 atoms, 48 k-points, 324-point k-mesh for the density and further k-points of its own for the field's response): 30 s on 16 vCPUs (Intel Xeon).", "Our DFT code, RPA@r²SCAN dielectric matrix at one q-point with its ground state (12 atoms, 4 k-points, 754 empty bands, 150 eV screening cutoff): 15 s on 16 vCPUs (Intel Xeon).", "Our DFT code, DD-RSH-CAM single point (12 atoms, 36 k-points): 26 s on 16 vCPUs (Intel Xeon).", "Our DFT code, DD-RSH-CAM's screened stand-in single point with band energies (12 atoms, 36 k-points, bands at 6 k-points): 68 s on 16 vCPUs (Intel Xeon).", "Our DFT code, r²SCAN single point (12 atoms, 48 k-points): 8 s on 4 vCPUs (Intel Xeon).", "Our DFT code, HSE06 single point with band energies (12 atoms, 36 k-points, bands at 6 k-points): 71 s on 16 vCPUs (Intel Xeon).", "Our DFT code, r²SCAN single point with band energies (12 atoms, 135 k-points, bands at 4 k-points): 9 s on 4 vCPUs (Intel Xeon).", "Our DFT code, r²SCAN DFPT Γ-point phonons, permittivity and Born charges with their ground state (12 atoms, 48 k-points, 324-point k-mesh for the density and further k-points of its own for the field's response): 50 s on 16 vCPUs (AMD EPYC).", "pydefect, finite-size charge corrections, 18 runs: 3 to 6 s each on 4 vCPUs (AMD EPYC), summing to 72 s.", "Its runs, timed or not, include those on the perfect crystal, and the semilocal search for the defect's structures."]}}